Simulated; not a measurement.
{"formula": "Rh2FeSn", "space_group": "Fm-3m", "property": "orbital make-up of the electronic states", "method": {"name": "r²SCAN, with Löwdin's projections of the states", "program": "our DFT code", "known_error": "In our tests on 61 crystals, our DFT code and VASP agreed within 0.05 eV on a centre and 1 point on a share nine times in ten, but another choice of orbitals often changes a share by 10 to 60% of itself, and typically moves a centre by 0.1 eV, or by 0.3 for an early metal's d and 0.7 for a metal's p."}, "notes": ["Our DFT code projects the states on free atoms' orbitals, made orthogonal by Löwdin's method, and our own script averages over energy, so counts and shares are approximate.", "A shell's centre is the mean energy of the middle 80% of its filled states, over all its element's atoms, and its marks are the means around their 10% and 90% points. Its count includes its share of the bonds, so a formally empty shell has one too.", "Energies are from the Fermi level, and states are counted down to −12 eV, or −17 for Sn 5s and Sn 5p. A shell may have gaps between its marks, so its centre is a mean and needn't be a level. Weight in a distant band can pull a mark far out, and the centre too.", "Densities of states are of both spins, and are converged to about 5%, except beside narrow peaks and in dips. Those at the Fermi level are averaged over about 0.1 eV, so beside a steep edge they take in its tail.", "The rest of the states lies in shells that aren't named, such as most elements' outer s, or in no orbital, as between the atoms. Most metals' empty p shells aren't projected on, so their neighbours' counts and shares take in part of that weight.", "These states are calculated without spin–orbit coupling, which would split Sn 5p.", "The remaining notes are on the crystal's structure and ground state.", "r²SCAN puts the magnetic metals Cr, Fe and Co too low in energy beside many of their compounds, so one that has been made can seem unstable, most of all where that element is among its competing phases.", "r²SCAN can give a metal moments that are too large, or that the real one lacks, and can choose the wrong order."], "caution": "The crystal's structure or ground state is in some doubt; see the notes after the results.", "values": {"filled_shells": {"Rh 4d": {"electrons_per_atom": 8.5, "centre_eV": -3.07, "lower_mark_eV": -5.3, "upper_mark_eV": -1.2}, "Fe 3d": {"electrons_per_atom": 6.5, "centre_eV": -3.88, "lower_mark_eV": -5.5, "upper_mark_eV": -1.2}, "Sn 5s": {"electrons_per_atom": 1.3, "centre_eV": -9.11, "lower_mark_eV": -10.3, "upper_mark_eV": -4.4}, "Sn 5p": {"electrons_per_atom": 2.8, "centre_eV": -4.68, "lower_mark_eV": -6.6, "upper_mark_eV": -1.8}}, "states_at_the_fermi_level_per_eV_per_atom": 0.52, "mean_states_per_eV_per_atom_in_ranges_from_the_fermi_level": {"−1.5 to 0 eV": 0.52, "−0.3 to 0 eV": 0.57, "0 to 0.3 eV": 0.99, "0 to 1.5 eV": 0.91}, "shares_at_the_fermi_level_percent": {"Rh 4d": 51, "Fe 3d": 34, "Sn 5p": 9, "Sn 5s": 1, "the rest": 6}, "states_at_the_fermi_level_per_eV_per_atom_of_its_element": {"Rh 4d": 0.53, "Fe 3d": 0.7, "Sn 5s": 0.011, "Sn 5p": 0.2}}, "structure": {"cell": {"a": 6.215}, "sites": [["Rh", "8c", 0.25, 0.25, 0.25], ["Fe", "4a", 0, 0, 0], ["Sn", "4b", 0.5, 0.5, 0.5]], "relaxed_in": "r²SCAN", "starting_structure": "a calculated one from the Materials Project"}, "ground_state": {"method": "r²SCAN", "program": "our DFT code", "energy_above_hull_meV_per_atom": 53, "magnetic_order": "antiferromagnetic"}, "notes_on_the_results": {"notes": ["Within 1.5 eV of the Fermi level the density of states, per eV and atom and averaged over about 0.1 eV, is highest (1.26) at +1.05 eV. It stays above half of that from +0.03 to +1.28 eV. Within 1.5 eV of the Fermi level it is lowest (0.43) at −0.70 eV.", "The remaining notes are on the crystal's structure and ground state.", "The crystal lies 53 meV per atom above another structure of this formula, one from the Materials Project in space group I4/mmm.", "In its magnetic order, a distortion strains the crystal by up to 1.0% and shifts atoms by up to 0.04 Å, which is averaged out in the structure that is given."]}, "run_times": {"this_property": ["Our DFT code, r²SCAN single point with density of states (8 atoms, 10×10×10 k-mesh, 18×18×18 k-mesh for the density of states, spin-polarised): 56 s on 16 vCPUs (Intel Xeon)."]}}